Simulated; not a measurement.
{"property": "adsorption energy beyond DFT", "adsorbate": "HfCl4", "adsorbate_name": "hafnium tetrachloride", "adsorbate_formula": "Cl4Hf", "surface": "a free monolayer of WSe₂", "series": ["Adsorption of compounds of Hf on a free monolayer of WSe₂, changing the ligands", "Adsorption of the compounds MCl4 on a free monolayer of WSe₂, changing the central atom M", "Adsorption of HfCl4 on layered materials, changing the material"], "definition": "The energy of the slab with one adsorbate, less those of the relaxed clean slab and the free adsorbate, so that a negative one means binding. It has no zero-point, thermal or spin–orbit term.", "slab": "The sheet has the bulk crystal's lattice, and one atom is held so that it can't drift. Its cell has 32 Se and 16 W, and one adsorbate on one side, which is 0.66 per nm².", "structures": "A value beyond DFT is from single points on r²SCAN+rVV10's lattice and structures, and not at its own minimum. The structure with the adsorbate is the lowest found in which it stays whole, from poses that learned potentials proposed. No atom of it is within bonding distance of the surface, and it has no ordinary hydrogen bond.", "methods": {"RPA": "Exact exchange and the RPA's correlation on PBEsol's orbitals, with PAW, cutoffs of 570 eV for the orbitals and 200 eV for the response, and the DFT code's own corrections for that cutoff and for the mesh. It takes the whole slab, without spin, in a cell 20 Å high, with the k-point (0.5, 0.5), and the free adsorbate in a box. rSE adds renormalised single excitations.", "the functionals": "Plane-wave PAW DFT, with a dipole correction and Gaussian smearing of 0.01 eV, extrapolated to none. r²SCAN+rVV10 relaxed the slabs at a cutoff of 570 eV with a shifted 2×2 mesh. rev-vdW-DF2, RPBE-D3, HSE06-D3 and ωB97M-V are self-consistent single points on those structures, at 510 eV (570 for ωB97M-V). D3 is the dftd3 library's, with zero damping for RPBE and Becke–Johnson damping for HSE06. The free adsorbate is in a box, at Γ. The DFT code's cutoffs are the middle of a smooth edge, and its single points have its search for lower electronic states. The slab's runs have no spin, and that with the adsorbate was tested for a magnetic state."}, "known_errors": {"beyond DFT": "This sort of face and adsorbate is unchecked against measurements. rSE can overshoot in bonds to a metal with an empty d shell, as it did by 0.23 eV (29%) against 13 measurements on TiO₂. In 76 adsorptions on covalent faces, mostly weak ones (with a median of 0.4 eV), correcting a cluster to CCSD(T) moved RPA+rSE by 0.03 eV (6%) on average, and the RPA alone lay 0.09 eV (17%) from the result. In tests of convergence alone, a finer mesh or a higher response cutoff moved the RPA by 0.01 eV (1%) on average.", "the functionals": "Against 9 measured energies of hydrocarbons, N₂ and CO on graphite or graphene, r²SCAN+rVV10 passed our check. It missed them by 0.01 eV on average (3% of their mean), and changes between like cases by 0.02 eV (7%). The other methods' errors in the energies were 6% in rev-vdW-DF2 and 6% in RPBE-D3. None of those adsorbates had Cl or Hf, so this case counts as unchecked. In 76 adsorptions of molecules on silicon and, less often, its oxide and nitride, mostly weak ones, the mean differences from our values corrected to CCSD(T) were 8% (0.05 eV) for r²SCAN+rVV10, 10% for rev-vdW-DF2, 12% for ωB97M-V, 15% for RPBE-D3 and 17% for HSE06-D3. In 70 random cases, two searches that were at least as thorough as this one differed by over 0.05 eV in five (by up to 1.2 eV, or about 50%), and in a sixth only one of them found a minimum with the molecule whole. So a lower structure is missed in a few per cent or more. In 25 cases, 1.3 to 2 times the area moved the energy by 0.02 eV on average (1%), and 0.19 at most. In 27 cases on nine crystalline faces, a slab half as thick again moved it by 0.01 eV on average (1%) and 0.08 at most, but on rutile TiO₂(110) the thickness moved it by up to 0.3 eV (12%)."}, "adsorption_energy_eV": {"RPA+rSE": -0.46, "RPA": -0.41, "r²SCAN+rVV10": -0.45, "rev-vdW-DF2": -0.41, "RPBE-D3": -0.54, "HSE06-D3": -0.83, "ωB97M-V": -0.56}, "agreement": "All the methods agree on the sign.", "parts_of_RPA+rSE_eV": {"without_correlation": 0.47, "RPA_correlation": -0.88, "single_excitations": -0.05}, "structure": {"about": "In Å, from the slab's nearest atom, with z along the outward normal.", "cell_ang": [[13.2, 0.0, 0.0], [-6.6, 11.431, 0.0], [0.0, 0.0, 24.0]], "adsorbate": ["Hf -3.31 0.00 3.94", "Cl -5.21 1.11 3.26", "Cl -1.40 1.09 3.26", "Cl -3.31 0.00 6.23", "Cl -3.31 -2.20 3.26"], "nearest_atoms_of_the_slab": ["Se 0.00 0.00 0.00", "Se -4.96 -2.86 0.00", "Se -4.96 2.87 0.00", "Se -6.61 0.00 0.00", "Se -1.65 -2.86 0.00", "Se -1.66 2.87 0.00", "Se -3.31 0.00 0.01", "Se -3.31 -5.71 0.00", "Se 1.64 2.86 0.00", "Se -8.25 2.86 0.00"]}, "run_times": ["the RPA on PBEsol's orbitals, in the DFT code, 2 runs (48 to 53 atoms): 58 to 63 s each on one H200.", "the RPA on PBEsol's orbitals, for the free adsorbate, in the DFT code (5 atoms): 23 s on one H100."]}